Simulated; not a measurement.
{"material": "WTeS on PdSe₂", "family": "stacked monolayers of transition-metal dichalcogenides", "design": {"first": "PdSe2", "second": "WTeS"}, "what": "The band offsets of one monolayer on another. The barrier for an electron is the second sheet's conduction edge less the first's, and for a hole the first's valence edge less the second's. Where a sheet's two faces are of different elements, the one named last faces the other sheet. A polar sheet's free structure may be given either way up. No sheet's stability was tested. Structures are Cartesian, in Å.", "method": "Each free sheet is relaxed in r²SCAN+rVV10 within its structure type, after a rough relaxation in PBEsol. Its band edges against the vacuum are HSE06's, with r²SCAN's shift by spin–orbit coupling. A slightly strained common cell, relaxed in r²SCAN+rVV10, adds the dipole that joining makes. It stands for a twisted or incommensurate stack, on which the spacing and binding depend. The sheets' mixing of states and screening of each other are left out, as are excitons, and an alloy is one ordered cell. All is in VASP, without spin polarisation.", "check_against_measurements": {"summary": "Five measured barriers for electrons, all between dichalcogenides of Mo, W or Pt, were missed by 0.07 eV on average, and the difference between two that share a sheet by 0.13 eV, against 0.29 for predicting no change. Three are differences of excitons' energies that neglect their binding, so are probably too small (Baranowski 2017, Catanzaro 2023, Zhao 2024), one is converted from a valence offset (Li 2021, with Goryca 2019's gaps), and the only one from tunnelling spectra was missed by 0.26 eV (Zhang 2025). No polar sheet, no sheet of Zr, Hf or Pd, and no gap or binding energy was checked.", "properties": {"barrier for electrons": {"bar": "missed, with only five measured junctions and four independent changes, where it asks for six of each (their error in a change was 0.13 eV, against 0.29 for predicting none)", "least_change_taken_as_resolved": "0.3 eV"}}, "failed": {"barrier for holes": "an error in a change of 1.12 eV, against a bar of 0.35 and 1.07 for predicting no change, mostly through three doubtful measurements among nine"}}, "caution": "Some of these results are doubtful; see the notes after them.", "first": {"name": "PdSe2", "formula": "PdSe2", "structure_type": "pentagons, like PdSe₂", "edges_against_the_facing_vacuum_eV": {"r2SCAN": {"valence": -5.602, "conduction": -3.962}, "HSE06": {"valence": -6.01, "conduction": -3.734}, "HSE06_with_spin_orbit_shift": {"valence": -6.001, "conduction": -3.749}}, "edges_in_this_cell's_zone": ["0.42 Å⁻¹ from Γ", "0.58 Å⁻¹ from Γ"], "gap_eV": 2.252, "least_direct_gap_eV": 2.351, "vacuum_rise_from_far_to_facing_side_eV": 0.0, "before_relaxing": {"symbols": ["Pd", "Pd", "Se", "Se", "Se", "Se"], "cell": [[5.7498, 0.0, 0.0], [0.0, 5.8793, 0.0], [0.0, 0.0, 15.3986]], "positions": [[0.0, 0.0, 7.6993], [2.8749, 2.93965, 7.6993], [2.242422, -0.67612, 7.0], [-2.242422, 0.67612, 8.3986], [0.632478, 2.26353, 7.0], [-0.632478, -2.26353, 8.3986]]}, "relaxed": {"symbols": ["Pd", "Pd", "Se", "Se", "Se", "Se"], "cell": [[5.646176, 0.0, 0.0], [0.0, 5.847984, 0.0], [0.0, 0.0, 15.520992]], "positions": [[0.0, 0.0, 7.760496], [2.823088, 2.923992, 7.760496], [2.21653, 5.15414, 7.0], [3.429645, 0.693845, 8.520992], [0.606557, 2.230148, 7.0], [5.039618, 3.617837, 8.520992]]}}, "second": {"name": "WTeS", "formula": "WTeS", "structure_type": "trigonal prisms, like MoS₂", "edges_against_the_facing_vacuum_eV": {"r2SCAN": {"valence": -5.868, "conduction": -4.512}, "HSE06": {"valence": -6.12, "conduction": -4.383}, "HSE06_with_spin_orbit_shift": {"valence": -6.078, "conduction": -4.428}}, "edges_in_this_cell's_zone": ["0.06 Å⁻¹ from Γ", "K"], "gap_eV": 1.649, "least_direct_gap_eV": 1.746, "vacuum_rise_from_far_to_facing_side_eV": 1.481, "before_relaxing": {"symbols": ["S", "W", "Te"], "cell": [[3.1702, 0.0, 0.0], [-1.5851, 2.745474, 0.0], [0.0, 0.0, 17.635568]], "positions": [[0.0, 1.830316, 7.0], [0.0, 0.0, 8.583144], [0.0, 1.830316, 10.635568]]}, "relaxed": {"symbols": ["S", "W", "Te"], "cell": [[3.349885, 0.0, 0.0], [-1.674943, 2.901086, 0.0], [0.0, 0.0, 17.371237]], "positions": [[-0.0, 1.934057, 7.0], [-0.0, 0.0, 8.476005], [-0.0, 1.934057, 10.371237]]}}, "alignment": "type II, with electrons in WTeS and holes in PdSe₂, 1.60 eV apart", "barriers_from_first_into_second_eV": {"electron": -0.656, "hole": 0.053}, "stack": {"principal_strains": [[0.017, -0.0251], [0.0271, -0.0161]], "spacing_A": 3.244, "rigid_binding_meV_per_A2": 15.96, "rise_of_second_sheet_by_the_dipole_eV": 0.024, "before_relaxing": {"symbols": ["Pd", "Pd", "Se", "Se", "Se", "Se", "Pd", "Pd", "Se", "Se", "Se", "Se", "Pd", "Pd", "Se", "Se", "Se", "Se", "Pd", "Pd", "Se", "Se", "Se", "Se", "Pd", "Pd", "Se", "Se", "Se", "Se", "Pd", "Pd", "Se", "Se", "Se", "Se", "S", "W", "Te", "S", "W", "Te", "S", "W", "Te", "S", "W", "Te", "S", "W", "Te", "S", "W", "Te", "S", "W", "Te", "S", "W", "Te", "S", "W", "Te", "S", "W", "Te", "S", "W", "Te", "S", "W", "Te", "S", "W", "Te", "S", "W", "Te", "S", "W", "Te", "S", "W", "Te", "S", "W", "Te", "S", "W", "Te", "S", "W", "Te", "S", "W", "Te"], "cell": [[12.401585, 0.0, 0.0], [4.645696, 15.838105, 0.0], [0.0, 0.0, 22.231229]], "positions": [[12.139137, 13.198421, 7.760496], [10.977713, 9.238895, 7.760496], [12.490897, 7.509167, 7.0], [9.46453, 10.968623, 8.520992], [12.597776, 10.901541, 7.0], [9.357651, 7.576248, 8.520992], [7.230992, 10.558737, 7.760496], [6.069568, 6.599211, 7.760496], [7.582752, 4.869482, 7.0], [4.556386, 8.328938, 8.520992], [7.689632, 8.261857, 7.0], [4.449506, 4.936564, 8.520992], [9.816289, 5.279368, 7.760496], [8.654865, 1.319842, 7.760496], [14.813745, 15.428219, 7.0], [7.141682, 3.04957, 8.520992], [10.274928, 2.982488, 7.0], [11.680499, 15.495301, 8.520992], [2.322848, 7.919053, 7.760496], [1.161424, 3.959526, 7.760496], [2.674608, 2.229798, 7.0], [12.049826, 5.689254, 8.520992], [2.781488, 5.622172, 7.0], [11.942947, 2.29688, 8.520992], [4.908144, 2.639684, 7.760496], [8.392416, 14.518263, 7.760496], [9.9056, 12.788535, 7.0], [2.233538, 0.409886, 8.520992], [5.366784, 0.342804, 7.0], [6.772354, 12.855617, 8.520992], [0.0, 0.0, 7.760496], [3.484272, 11.878579, 7.760496], [4.997456, 10.148851, 7.0], [14.372674, 13.608307, 8.520992], [5.104335, 13.541225, 7.0], [14.265795, 10.215933, 8.520992], [14.516067, 13.368421, 11.859992], [14.0246, 15.2162, 13.335997], [14.516067, 13.368421, 15.231229], [11.183386, 12.576516, 11.859992], [10.691919, 14.424295, 13.335997], [11.183386, 12.576516, 15.231229], [13.586928, 10.2008, 11.859992], [13.095461, 12.048579, 13.335997], [13.586928, 10.2008, 15.231229], [7.850705, 11.784611, 11.859992], [7.359238, 13.63239, 13.335997], [7.850705, 11.784611, 15.231229], [10.254247, 9.408895, 11.859992], [9.76278, 11.256674, 13.335997], [10.254247, 9.408895, 15.231229], [12.657789, 7.033179, 11.859992], [12.166322, 8.880958, 13.335997], [12.657789, 7.033179, 15.231229], [4.518024, 10.992706, 11.859992], [4.026557, 12.840484, 13.335997], [4.518024, 10.992706, 15.231229], [6.921566, 8.61699, 11.859992], [6.430099, 10.464769, 13.335997], [6.921566, 8.61699, 15.231229], [9.325108, 6.241274, 11.859992], [8.833641, 8.089053, 13.335997], [9.325108, 6.241274, 15.231229], [11.72865, 3.865558, 11.859992], [11.237182, 5.713337, 13.335997], [11.72865, 3.865558, 15.231229], [3.588885, 7.825085, 11.859992], [3.097418, 9.672863, 13.335997], [3.588885, 7.825085, 15.231229], [5.992427, 5.449369, 11.859992], [5.500959, 7.297147, 13.335997], [5.992427, 5.449369, 15.231229], [8.395969, 3.073653, 11.859992], [7.904501, 4.921432, 13.335997], [8.395969, 3.073653, 15.231229], [10.79951, 0.697937, 11.859992], [10.308043, 2.545716, 13.335997], [10.79951, 0.697937, 15.231229], [2.659746, 4.657463, 11.859992], [2.168278, 6.505242, 13.335997], [2.659746, 4.657463, 15.231229], [5.063287, 2.281748, 11.859992], [4.57182, 4.129526, 13.335997], [5.063287, 2.281748, 15.231229], [12.112525, 15.744137, 11.859992], [6.975362, 1.753811, 13.335997], [12.112525, 15.744137, 15.231229], [1.730606, 1.489842, 11.859992], [1.239139, 3.337621, 13.335997], [1.730606, 1.489842, 15.231229], [8.779844, 14.952232, 11.859992], [3.642681, 0.961905, 13.335997], [8.779844, 14.952232, 15.231229], [5.447163, 14.160327, 11.859992], [0.31, 0.17, 13.335997], [5.447163, 14.160327, 15.231229]]}, "relaxed": {"symbols": ["Pd", "Pd", "Se", "Se", "Se", "Se", "Pd", "Pd", "Se", "Se", "Se", "Se", "Pd", "Pd", "Se", "Se", "Se", "Se", "Pd", "Pd", "Se", "Se", "Se", "Se", "Pd", "Pd", "Se", "Se", "Se", "Se", "Pd", "Pd", "Se", "Se", "Se", "Se", "S", "W", "Te", "S", "W", "Te", "S", "W", "Te", "S", "W", "Te", "S", "W", "Te", "S", "W", "Te", "S", "W", "Te", "S", "W", "Te", "S", "W", "Te", "S", "W", "Te", "S", "W", "Te", "S", "W", "Te", "S", "W", "Te", "S", "W", "Te", "S", "W", "Te", "S", "W", "Te", "S", "W", "Te", "S", "W", "Te", "S", "W", "Te", "S", "W", "Te"], "cell": [[12.401585, 0.0, 0.0], [4.645696, 15.838105, 0.0], [0.0, 0.0, 22.184433]], "positions": [[12.137736, 13.1952, 7.81704], [10.984041, 9.237669, 7.81604], [12.46882, 7.489209, 7.02701], [9.49523, 10.987704, 8.595047], [12.590896, 10.913272, 7.02884], [9.353805, 7.569939, 8.571955], [7.233462, 10.557216, 7.818852], [6.073542, 6.602299, 7.817687], [7.558183, 4.855638, 7.019957], [4.586902, 8.358976, 8.587822], [7.685642, 8.275921, 7.033095], [4.45223, 4.929062, 8.57768], [9.812072, 5.274126, 7.819886], [8.656092, 1.320866, 7.818058], [14.792371, 15.423208, 7.0], [7.158772, 3.071815, 8.583783], [10.272644, 2.991736, 7.044029], [11.66322, 15.484361, 8.556451], [14.726864, 7.913487, 7.813784], [1.163542, 3.954854, 7.820878], [2.649692, 2.214157, 7.021321], [12.070414, 5.69947, 8.589877], [2.778395, 5.628011, 7.042357], [11.946394, 2.278252, 8.577015], [4.903069, 2.636879, 7.816004], [8.396065, 14.511504, 7.811126], [9.883388, 12.768083, 7.022537], [2.262874, 0.418317, 8.576501], [5.354134, 0.354731, 7.015471], [6.771862, 12.840418, 8.582423], [-0.000969, -0.00475, 7.813985], [15.893825, 11.880264, 7.810949], [4.980315, 10.136171, 7.012742], [14.40203, 13.64424, 8.567636], [5.105917, 13.55087, 7.039761], [14.276166, 10.206051, 8.544574], [14.519338, 13.353827, 11.845659], [14.022357, 15.222991, 13.297664], [14.522049, 13.363418, 15.183475], [11.191122, 12.572504, 11.809171], [10.683407, 14.428549, 13.285439], [11.181815, 12.575203, 15.178899], [13.581653, 10.196406, 11.844439], [13.079899, 12.05491, 13.301081], [13.591761, 10.196081, 15.184433], [7.855585, 11.781198, 11.818805], [7.349551, 13.641588, 13.282725], [7.852677, 11.781219, 15.170262], [10.260622, 9.403005, 11.817741], [9.757004, 11.264751, 13.28516], [10.252463, 9.406861, 15.176777], [12.663515, 7.038374, 11.825167], [12.1546, 8.886829, 13.299413], [12.661032, 7.029054, 15.182978], [4.521231, 10.989148, 11.805013], [4.022691, 12.844126, 13.288833], [4.524102, 10.988463, 15.174188], [6.927936, 8.6125, 11.807077], [6.42039, 10.469748, 13.2808], [6.924384, 8.613886, 15.171133], [9.334039, 6.232324, 11.821694], [8.824083, 8.094975, 13.284557], [9.326749, 6.239066, 15.176137], [11.733022, 3.869565, 11.820783], [11.230457, 5.723617, 13.292336], [11.730491, 3.863488, 15.17903], [3.587273, 7.813883, 11.824223], [3.090083, 9.681168, 13.288344], [3.594338, 7.821698, 15.174072], [6.000751, 5.444499, 11.81225], [5.4954, 7.303811, 13.282264], [5.994801, 5.445687, 15.170488], [8.412625, 3.066022, 11.825596], [7.898707, 4.926301, 13.286642], [8.39981, 3.070927, 15.177281], [10.802587, 0.690414, 11.812888], [10.30367, 2.550155, 13.290223], [10.805171, 0.695544, 15.180444], [2.655969, 4.653211, 11.81517], [2.156586, 6.510143, 13.291587], [2.666293, 4.654341, 15.177675], [5.066409, 2.277434, 11.807551], [4.561358, 4.136429, 13.28078], [5.064863, 2.279016, 15.170609], [12.130441, 15.738157, 11.838198], [6.96842, 1.763569, 13.287707], [12.114169, 15.742051, 15.177565], [1.72652, 1.496604, 11.829452], [1.228426, 3.350719, 13.29365], [1.735309, 1.486885, 15.176275], [8.783898, 14.947972, 11.807918], [3.633744, 0.968701, 13.282017], [8.78231, 14.949409, 15.171043], [5.448345, 14.162466, 11.813176], [0.298565, 0.178258, 13.288644], [5.452586, 14.157953, 15.174594]]}}, "notes_on_the_results": {"warnings": ["One barrier is too near zero for this method to settle the type of alignment."]}, "run_times": ["r²SCAN+rVV10 relaxation of a free sheet in VASP, on 6×6 k-points (6 atoms): 1,271 s on 16 vCPUs (Intel Xeon).", "r²SCAN and HSE06 bands of a free sheet in VASP, on 8×8 k-points (6 atoms): 266 s on 16 vCPUs (AMD EPYC).", "r²SCAN bands of a free sheet with spin–orbit coupling in VASP, on 16×16 k-points (6 atoms): 505 s on 16 vCPUs (AMD EPYC).", "r²SCAN+rVV10 relaxation of a free sheet in VASP, on 10×10 k-points (3 atoms): 247 s on 16 vCPUs (Intel Xeon).", "r²SCAN and HSE06 bands of a free sheet in VASP, on 18×18 k-points (3 atoms): 421 s on 16 vCPUs (AMD EPYC).", "r²SCAN bands of a free sheet with spin–orbit coupling in VASP, on 36×36 k-points (3 atoms): 406 s on 16 vCPUs (Intel Xeon).", "r²SCAN+rVV10 search for the stack's spacing in VASP, on 2×2 k-points (96 atoms): 1,339 s on 60 vCPUs (Intel Xeon).", "r²SCAN+rVV10 relaxation of the stack in VASP, on 2×2 k-points (96 atoms): 2,923 s on 60 vCPUs (AMD EPYC).", "r²SCAN+rVV10 energy and dipole of the stack in VASP, on 2×2 k-points (96 atoms): 1,238 s on 60 vCPUs (AMD EPYC).", "r²SCAN+rVV10 energy and dipole of the stack's lower sheet in VASP, on 2×2 k-points (36 atoms): 846 s on 60 vCPUs (Intel Xeon).", "r²SCAN+rVV10 energy and dipole of the stack's upper sheet in VASP, on 2×2 k-points (60 atoms): 611 s on 60 vCPUs (AMD EPYC)."]}